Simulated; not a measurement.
{"formula": "Ag2CO3", "space_group": "P2_1/m", "property": "lattice thermal conductivity", "of": {"temperature_K": 600}, "method": {"name": "the phonons' Boltzmann equation with three-phonon, four-phonon and isotope scattering, and wave-like tunnelling between branches, on forces from r²SCAN", "program": "The DFT code, phono3py 4.13 and FourPhonon 1.3, with our own scripts for the force constants", "known_error": "In our tests near 300 K, some in PBEsol, crystals that were too anharmonic for this method or had imaginary modes came out at 0.3 to 4 times the measured value."}, "notes": ["Wavevectors q are in the reciprocal axes of the conventional cell.", "The remaining notes are on the crystal's structure and ground state.", "r²SCAN puts Cu's and Ag's filled d levels too high, so such a compound's gap is typically 0.8 to 1.5 eV too narrow, and can close."], "caution": "Some of these results are doubtful; see the notes after them.", "structure": {"cell": {"a": 3.181, "b": 9.642, "c": 4.904, "beta": 93.62}, "sites": [["Ag", "4f", 0.236, 0.0716, 0.2007], ["C", "2e", 0.797, 0.25, 0.7148], ["O", "2e", 0.9738, 0.25, 0.9603], ["O", "4f", 0.2906, 0.6348, 0.4068]], "relaxed_in": "r²SCAN", "starting_structure": "a measured one from the Crystallography Open Database"}, "values": {"conductivity_W_per_m_K": null}, "ground_state": {"method": "r²SCAN", "program": "dft", "energy_above_hull_meV_per_atom": 0, "magnetic_order": "none"}, "notes_on_the_results": {"notes": ["The conductivity isn't settled, since at 600 K the calculated widths of its phonons are on average 28.6% of their frequencies, counting none as over 100%, and we trust this perturbation theory only up to 8%. Without four-phonon scattering, whose calculated rates are unsure once they are so high, the mean width would be 10.2%. The fitted force constants give no imaginary phonon.", "The solution itself came to 0.77 W/(m K), as a mean over directions. That and the figures below may be far off, and count as no values. In our tests, crystals that were too anharmonic mostly came out at 0.4 to 0.9 times their measured conductivities, but CuI at 4 times. The force constants were fitted to the forces in 118 randomly displaced supercells, with Born charges found by perturbation theory with r²SCAN.", "By direction, the solution came to 0.48 W/(m K) along a, 1.09 along b and 0.72 along c, and its principal values are 0.34, 0.89 and 1.09. The lowest lies 30° from a.", "The heat capacity is 2.87 MJ/(m³ K). In displacements as large as classical thermal motion's, the cubic forces are 21% of the harmonic ones. The strongest bonds set that figure, which says little of a loosely held atom. Over all the modes, most of which carry little heat, the phonons' widths are on average 28.6% of their frequencies, and would be 10.2% without four-phonon scattering. Four-phonon collisions make 43% of the scattering of those that carry the heat.", "Half of the heat is carried by phonons below 69 cm⁻¹, and nine tenths below 290, in a spectrum that reaches 1504 and whose widest gap runs from 330 to 714. Half is carried by free paths of over 0.57 nm, in modes that hold 5.1% of the heat capacity. Half is carried by phonons that are faster than 1.7 km/s, and half by those that live longer than 0.38 ps. These medians follow whichever modes still carry the heat, so more scattering can raise them. Those figures are of the mean over directions. In the worst one, half of the heat is carried by modes that hold 2.5% of the heat capacity, and the carriers' velocities have a median component that way of 1.1 km/s, and their lifetimes a median of 0.45 ps. In the best, those are 3.0%, 1.7 km/s and 0.31 ps.", "By frequency, in steps of 100 cm⁻¹ from zero, the shares of the heat are 62, 15, 15, 2, 0, 0, 0 and 2%, with 4% above 800. By branch, counted from the lowest at each wavevector, the first 6 carry 14, 9, 6, 14, 4 and 1%, and the other 30 together 51%.", "These are the 8 modes with the largest shares of the heat on this mesh of 675 wavevectors, each with its number of equivalent wavevectors, its frequency, speed and lifetime, and their joint share: branch 4 at q = (1/15, 0, 0), ×2, 23 cm⁻¹, 4.1 km/s, 3.3 ps, 2.6%; branch 4 at q = (0, 1/5, 0), ×2, 35 cm⁻¹, 4.6 km/s, 2.5 ps, 2.5%; branch 4 at q = (1/15, 1/5, 0), ×4, 38 cm⁻¹, 4.1 km/s, 1.8 ps, 2.5%; branch 2 at q = (0, 1/5, 0), ×2, 15 cm⁻¹, 2.2 km/s, 8.6 ps, 1.9%; branch 1 at q = (1/15, 0, 0), ×2, 9 cm⁻¹, 1.8 km/s, 10 ps, 1.6%; branch 4 at q = (0, 0, 1/9), ×2, 35 cm⁻¹, 4.3 km/s, 1.5 ps, 1.5%; branch 4 at q = (1/15, 1/5, −1/9), ×4, 42 cm⁻¹, 3.6 km/s, 1.2 ps, 1.2%; branch 4 at q = (1/15, 0, −1/9), ×2, 28 cm⁻¹, 3.1 km/s, 2.6 ps, 1.1%. The modes nearest Γ also stand for the longer waves that the mesh misses, so their shares, and those of the lowest frequencies, depend on the mesh. The four-phonon rates are sampled at random, so the lifetime and share of a mode that is scattered mostly that way can be far off.", "It would be 49% higher without four-phonon scattering, the same with one isotope of each element, and 1% lower by relaxation times, which treat every collision as resisting the flow. Tunnelling between modes gives 60% of it, or 0.46 W/(m K), which is left out of the shares of the heat above. Tunnelling isn't calculated again for any figure in grains, with one isotope or without four-phonon scattering. Our own correction for the longest sound waves, which phono3py's mesh samples poorly, gives 4% of the conductivity. In grains of 100 nm, whose walls scatter every phonon, it is 0.76 W/(m K), or 99% as much.", "At 600 K its phonons are strongly damped. Heat then also shifts their frequencies, which is left out, and can change the value by a third or more. The widths and the four-phonon share may be too high, and the conductivity too low, since the crystal has stiff bonds, with phonons up to 1504 cm⁻¹, and where such bonds swing, as in a molecular ion, this method can overstate four-phonon scattering.", "A separate calculation of its harmonic spectrum, by frozen waves, found no imaginary mode at its own wavevectors."]}, "run_times": {"this_property": ["Drawing of randomly displaced supercells: 2 s on 4 vCPUs (AMD EPYC).", "r²SCAN single point, 102 runs: from 10 s (60 atoms, 2×2×2 k-mesh) to 40 s (60 atoms, 3×3×3 k-mesh) on 16 vCPUs (AMD EPYC), summing to 31 min.", "r²SCAN single point, 20 runs (36 atoms): from 21 s (12 k-points) to 34 s (16 k-points) on 4 vCPUs (AMD EPYC), summing to 9.2 min.", "r²SCAN DFPT permittivity and Born charges with their ground state (12 atoms, 96 k-points, 384-point k-mesh for the field's response in a reduced basis): 3.0 min on 16 vCPUs (AMD EPYC).", "phono3py and FourPhonon, phonon Boltzmann transport with three-phonon scattering and randomly sampled four-phonon processes, after a fit of force constants to given forces (12 atoms, 675 three-phonon q-points): 3.9 min on 16 vCPUs (AMD EPYC).", "Together these used 11 vCPU-hours."]}}